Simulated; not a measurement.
{"formula": "Ba2Sr2Bi2Se", "space_group": "I4/mmm", "property": "effective masses", "method": {"name": "r²SCAN+rVV10 without spin–orbit coupling or phonons, as the bare bands' conductivity masses, averaged over each edge's carriers at 300 K", "program": "The DFT code and BoltzTraP2 26.3.1"}, "notes": ["A carrier's mass is the harmonic mean over directions.", "The distance to the next band is the least at one k-point, among the states within 0.1 eV of the edge.", "Spin–orbit coupling on its heavy atoms can change the masses markedly.", "Coordinates of k are in the reciprocal axes of the conventional cell.", "The remaining notes are on the crystal's structure and ground state.", "The ground state's two gaps alone don't show whether spin–orbit coupling has inverted the bands.", "Without spin–orbit coupling, the gap in r²SCAN+rVV10 of a compound of Pb, Bi or Po can be far wider than the real one, as it is in PbTe and Bi₂Te₃.", "With spin–orbit coupling a gap in r²SCAN+rVV10 is usually too narrow, unless the bands are inverted, so it needn't be nearer the real one than the gap without."], "caution": "Some of these results are doubtful; see the notes after them.", "values": {"electron_mass_mₑ": 0.31, "electron_masses_by_direction_mₑ": {"in the ab plane": 0.23, "along c": 1.1}, "electron_density_of_states_mass_mₑ": 0.36, "effective_density_of_conduction_states_at_300_K_per_cm3": 5.4e+18, "conduction_bottom_at": "zone-boundary point k = (0, 0, 1)", "distance_to_the_next_conduction_band_eV": 0.33, "hole_mass_mₑ": 0.53, "hole_masses_by_direction_mₑ": {"in the ab plane": 1.5, "along c": 0.23}, "hole_density_of_states_mass_mₑ": 1.4, "effective_density_of_valence_states_at_300_K_per_cm3": 4.2e+19, "valence_top_at": "near k = (0.06, 0.05, 0)", "distance_to_the_next_valence_band_eV": 0.1}, "structure": {"cell": {"a": 5.645, "c": 18.354}, "sites": [["Ba", "4e", 0, 0, 0.178], ["Sr", "4c", 0, 0.5, 0], ["Bi", "4e", 0, 0, 0.3706], ["Se", "2a", 0, 0, 0]], "relaxed_in": "r²SCAN+rVV10", "starting_structure": "a calculated one from the Alexandria database"}, "ground_state": {"method": "r²SCAN+rVV10", "program": "dft", "energy_above_hull_meV_per_atom": 89, "magnetic_order": "none"}, "notes_on_the_results": {"notes": ["HSE06 puts the conduction bottom at Γ, so the electrons' masses may differ from these.", "Spin–orbit coupling may invert these bands, which would make these masses false."], "on_the_method": {"known_error": "Spin–orbit coupling takes much of this crystal's gap, so these masses can be far off, which our tests don't cover."}}, "run_times": {"this_property": ["r²SCAN+rVV10 single point with band energies, 2 runs (7 atoms, 72 k-points): 8 s (bands at 1 k-point) and 15 s (bands at 30 k-points) on 4 vCPUs (AMD EPYC).", "r²SCAN+rVV10 single point with band energies, 5 runs (7 atoms, 72 k-points): from 8 s (bands at 154 k-points) to 14 s (bands at 320 k-points) on 16 vCPUs (AMD EPYC), summing to 52 s.", "BoltzTraP2, band interpolation and Boltzmann transport (7 atoms, 5 bands, 442 irreducible k-points): 11 s on 4 vCPUs (Intel Xeon).", "Together these used 16 vCPU-minutes."]}}